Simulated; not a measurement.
{"formula": "CaAlO(BO3)", "space_group": "Ccc2", "property": "point defect", "of": {"defect": "Al vacancy"}, "method": {"name": "r²SCAN supercell at one k-point, searched from several starting structures in PBEsol, corrected for its size, and set against HSE06's band edges", "program": "VASP 6.6.1, with our DFT code for the band edges and the permittivity, and pydefect 0.10.1 for the correction", "known_error": "This sort of defect wasn't checked systematically, but donors' levels deeper than 0.1 eV were 0.4 eV from measured ones on average, and anion vacancies' 0.6 eV; formation energies were 0.5 eV off for Schottky and Frenkel pairs, nearly all in halides, and a like calculation of neutral oxygen vacancies was 0.8 eV off."}, "notes": ["Charges from +3 to −3 were calculated, in a supercell of 84 atoms whose images lie 10.1 Å apart. There, at one mean-value k-point, away from Γ, VASP relaxed 60 defect structures with PBEsol, and then, with r²SCAN, the best at each charge that the defect held. A relaxation stops, often at its first step in the second functional, once it is predicted to gain under 4 meV more in the first or 8 meV in the second, and that gain is counted. One that runs out of steps may have up to 50 meV left. The size correction (after Kumagai and Oba) uses a static permittivity of 5.4 to 8.5 by axis.", "Only the nearest neighbours are listed, so longer bonds may be left out.", "The remaining notes are on the crystal's structure and ground state.", "The gap in r²SCAN is typically 20 to 30% too narrow, by our tests."], "caution": "Some of these results are doubtful; see the notes after them.", "values": {"stable_charges": null, "transition_levels": null, "formation_energy_with_fermi_level_at_valence_band_top_eV": null, "formation_energy_with_fermi_level_in_mid_gap_eV": null}, "structure": {"cell": {"a": 8.259, "b": 15.232, "c": 5.751}, "sites": [["Ca", "8d", 0.1426, 0.093, 0], ["Al", "8d", 0.0136, 0.294, 0.2713], ["B", "8d", 0.2368, 0.39, 0.5342], ["O", "8d", 0.0316, 0.2332, 0.018], ["O", "8d", 0.131, 0.0579, 0.5632], ["O", "8d", 0.1511, 0.3671, 0.7316], ["O", "8d", 0.1881, 0.3611, 0.3169]], "relaxed_in": "r²SCAN", "starting_structure": "a measured one from the Crystallography Open Database"}, "ground_state": {"method": "r²SCAN", "program": "our DFT code", "energy_above_hull_meV_per_atom": 10, "magnetic_order": "none"}, "notes_on_the_results": {"notes": ["The band edges are HSE06's, by our DFT code, 6.6 eV apart. Aligned by the mean electrostatic potential, HSE06's valence-band top lies 0.84 eV below r²SCAN's, and its conduction-band bottom 0.30 eV above r²SCAN's, whose gap is 5.45 eV with the supercell's settings. Unless it is said below, a deep level stays put while those edges move, so its depth changes by that edge's shift.", "The defect's levels aren't settled, since at a charge of −1 a run didn't finish or didn't settle.", "The study goes on without counting those runs of the defect, so none of the numbers below is settled. That leaves no calculated state at a charge of −1, though one there may be stable. It may lie far lower, so any formation energy below may be far too high, and any charge beyond those that were calculated is a guess. As the Fermi level rises through the gap, the defect's charge goes from +2 to +1, then 0, then −2, then −3. (+2/+1) lies 0.98 eV above the valence-band top and 5.61 eV below the conduction-band bottom. (+1/0) lies 2.53 eV above the valence-band top and 4.06 eV below the conduction-band bottom. (0/−2) isn't settled: at a charge of −1, a state that holds its hole may be missing. Whatever that state's energy, the charges 0 and −2 cross 3.01 eV above the valence-band top and 3.58 eV below the conduction-band bottom. The charge of 0 may not be stable at all, since the state at a charge of −1 may lie lower. (−2/−3) lies 3.52 eV above the valence-band top and 3.07 eV below the conduction-band bottom.", "At a charge of −3, one O atom nearby moves 1.1 Å away from the site, and then has 1 B at 1.36 Å and 1 Al at 2.00 Å, while 5 other O atoms move 0.6 to 1.1 Å. At a charge of −2, with one unpaired electron and 61% of the atoms' spin on one O, one O atom nearby moves 1.1 Å away from the site, and then has 1 B at 1.36 Å and 1 Al at 2.02 Å, while 5 other O atoms move 0.6 to 1.0 Å. At a charge of 0, with one unpaired electron and 77% of the atoms' spin on one O, its 4 nearest O (at first 1.73 to 1.79 Å away) move by up to 0.3 Å outwards and 0.2 Å inwards, and two O have formed a bond of 1.49 Å. At a charge of +1, its 4 nearest O (at first 1.73 to 1.79 Å away) move by 0.1 to 0.3 Å inwards, and 4 atoms have between them formed 2 O–O bonds of 1.49 Å. At a charge of +2, with one unpaired electron and 69% of the atoms' spin on two O, one O atom nearby moves 1.6 Å, into the empty site, and then has 2 O at 1.42 Å.", "Formation energy, not settled: 5.58 eV with the Fermi level in mid-gap (2.64 eV at the valence-band top and −4.08 eV at the conduction-band bottom), under the conditions of growth that favour the defect most, with a chemical potential, counted from the element at 0 K, of −6.62 eV for Al, in equilibrium with O₂ gas at 1000 K and 1 bar and solid Al₂O₃ from the Materials Project. Under the conditions that favour it least, it costs 4.99 eV more. Where the energy is below zero, the defect would form until it had moved the Fermi level. These energies put the crystal 10 meV per atom above its competing phases of other formulas, which is within the functional's error, so it is taken as level with them, which narrows the chemical potentials' range or fixes them.", "At a charge of −3 the defect can capture a hole from the valence-band top, which frees 3.52 eV. Its luminescence isn't settled, since its levels aren't, so these numbers are only for information. The atoms then move, by 2.2 amu^½ Å in mass-weighted distance, and give 0.80 eV to phonons, so the emission peaks at 2.72 eV. Of that relaxation, 0.43 eV is the correction for the cell's size, mostly for the ions' polarisation beyond it. The motion and its forces are only those within the cell. By the forces that set off that motion, the phonons' mean energy is 63 meV, and so the Huang–Rhys factor is 13. That makes the band 0.53 eV wide at half its height in the cold, and 0.58 eV at 300 K. The two states' parabolas cross 2.3 eV up, which is the classical barrier to capture without light. Any error in HSE06's gap passes into these energies.", "At a charge of +2, +1 and −1 at least one starting structure didn't settle, or rearranged the whole cell, and is left out. At a charge of −1 or above, the vacancy's holes can bond the anions around it in many ways. So further starting structures brought those anions together, or moved one towards the empty site. The most promising new structures, if any, were also relaxed in r²SCAN, and count where it finds them clearly lower. A still lower one isn't ruled out."]}, "run_times": {"this_property": ["Our DFT code, r²SCAN single point (28 atoms, 24 k-points): 9 s on 4 vCPUs (AMD EPYC).", "Our DFT code, HSE06 single point (28 atoms, 24 k-points): 47 s on 16 vCPUs (AMD EPYC).", "Our DFT code, r²SCAN single point with band energies (28 atoms, 48 k-points, bands at 4 k-points): 24 s on 4 vCPUs (AMD EPYC).", "Our DFT code, r²SCAN DFPT Γ-point phonons, permittivity and Born charges with their ground state (28 atoms, 24 k-points, further k-points of its own for the field's response): 74 s on 16 vCPUs (AMD EPYC).", "pydefect, finite-size charge corrections, 62 runs: 2 to 4 s each on 4 vCPUs, summing to 2.4 min.", "Its runs, timed or not, include those on the perfect crystal, and any on an element, but not those behind its hull of competing phases."]}}